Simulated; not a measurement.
{"formula": "Li2CdSiO4", "space_group": "Pmn2_1", "property": "phonon spectrum", "method": {"name": "harmonic phonons by finite displacements in r²SCAN", "program": "The DFT code for the forces and phonopy 4.13 for the interpolation, with our own scripts for the force constants and sums", "known_error": "In our tests of r²SCAN on insulators without moments, the highest optical frequency at Γ, without any longitudinal shift, was typically 1.3% from the measured one (91 crystals) and the entropy at 298 K 1.2% (62), with nine in ten within about 6 and 4%, but one soft polar mode was 30% too low."}, "notes": ["The force constants are from frozen waves at 8 distinct wavevectors, on a superlattice that is at least 10 Å across.", "The LO–TO splitting is from Born charges and ε∞ found by perturbation theory with r²SCAN.", "The optical frequencies at Γ are without the shift of the longitudinal modes.", "The sums over the modes are given whether or not the crystal survives to each temperature, and leave out anharmonicity and thermal expansion.", "An instability between the calculated wavevectors could be missed, as could a weak one to a uniform strain.", "The Debye temperature is that of a Debye spectrum with the same mean frequency, and can lie far from the usual one, which rests on the sound waves.", "The dispersion's lines are in the reciprocal axes of the conventional cell, and run from Γ up to the wave that doubles the primitive cell. A point with * is interpolated, which is least sure for the lowest branches, and can make a real mode imaginary. At ζ = 0 the longitudinal modes have their shift for that direction.", "Wavevectors q are in the reciprocal axes of the conventional cell.", "The remaining notes are on the crystal's structure and ground state.", "The gap in r²SCAN is typically 20 to 30% too narrow, by our tests."], "values": {"has_imaginary_modes": false, "highest_frequency_cm-1": 988, "optical_frequencies_at_gamma_cm-1": [79, 90, 103, 158, 161, 169, 182, 205, 233, 258, 293, 319, 323, 325, 359, 383, 386, 392, 406, 410, 427, 428, 435, 435, 442, 453, 465, 472, 478, 483, 498, 511, 514, 519, 534, 564, 573, 816, 825, 864, 878, 881, 893, 908, 932], "highest_longitudinal_frequency_at_gamma_cm-1": 988, "frequencies_at_zone_boundary_cm-1": {"q = (0, 1/2, 0)": [61, 70, 72, 78, 81, 106, 173, 176, 182, 196, 219, 219, 245, 253, 307, 343, 350, 363, 380, 381, 385, 399, 407, 409, 418, 426, 443, 446, 455, 461, 465, 478, 496, 497, 519, 522, 541, 554, 564, 625, 826, 832, 867, 885, 887, 904, 909, 966], "q = (1/2, 1/2, 0)": [64, 64, 85, 85, 128, 128, 168, 168, 202, 202, 228, 228, 260, 260, 305, 305, 354, 354, 376, 376, 398, 398, 405, 405, 421, 421, 442, 442, 457, 457, 475, 475, 491, 491, 520, 520, 551, 551, 586, 586, 829, 829, 869, 869, 897, 897, 954, 954], "q = (0, 0, 1/2)": [72, 72, 75, 75, 89, 89, 174, 174, 180, 180, 218, 218, 242, 242, 300, 300, 344, 344, 384, 384, 403, 403, 404, 404, 442, 442, 456, 456, 460, 460, 465, 465, 492, 492, 540, 540, 554, 554, 577, 577, 826, 826, 885, 885, 894, 894, 947, 947], "q = (1/2, 0, 0)": [75, 75, 78, 78, 130, 130, 159, 159, 195, 195, 218, 218, 255, 255, 322, 322, 354, 354, 364, 364, 395, 395, 423, 423, 435, 435, 442, 442, 463, 463, 481, 481, 486, 486, 522, 522, 549, 549, 570, 570, 820, 820, 869, 869, 894, 894, 970, 970], "q = (1/2, 0, 1/2)": [77, 77, 79, 79, 128, 128, 173, 173, 191, 191, 214, 214, 265, 265, 296, 296, 339, 339, 362, 362, 391, 391, 411, 411, 424, 424, 459, 459, 463, 463, 486, 486, 492, 492, 538, 538, 548, 548, 578, 578, 824, 824, 880, 880, 899, 899, 954, 954], "q = (1/2, 1/2, 1/2)": [78, 78, 84, 84, 126, 126, 197, 197, 207, 207, 224, 224, 234, 234, 287, 287, 349, 349, 356, 356, 399, 399, 406, 406, 416, 416, 450, 450, 458, 458, 469, 469, 500, 500, 542, 542, 559, 559, 580, 580, 836, 836, 893, 893, 918, 918, 920, 920], "q = (0, 1/2, 1/2)": [78, 78, 79, 79, 96, 96, 185, 185, 204, 204, 213, 213, 258, 258, 285, 285, 320, 320, 373, 373, 397, 397, 411, 411, 428, 428, 444, 444, 455, 455, 469, 469, 521, 521, 546, 546, 547, 547, 583, 583, 835, 835, 894, 894, 897, 897, 932, 932]}, "dispersion_cm-1": {"(ζ, 0, 0)": {"ζ = 0": [0, 0, 0, 79, 90, 103, 158, 169, 175, 182, 205, 233, 258, 293, 319, 323, 325, 362, 383, 388, 392, 410, 424, 427, 435, 435, 439, 442, 453, 465, 472, 483, 492, 498, 511, 519, 534, 560, 564, 573, 816, 825, 864, 878, 893, 908, 932, 988], "ζ = 1/4*": [44, 44, 79, 91, 95, 113, 160, 164, 179, 196, 209, 229, 243, 284, 319, 325, 337, 357, 374, 378, 393, 404, 422, 426, 435, 435, 440, 441, 458, 465, 476, 484, 489, 491, 516, 521, 541, 557, 566, 573, 817, 823, 865, 875, 892, 901, 947, 984], "ζ = 1/2": [75, 75, 78, 78, 130, 130, 159, 159, 195, 195, 218, 218, 255, 255, 322, 322, 354, 354, 364, 364, 395, 395, 423, 423, 435, 435, 442, 442, 463, 463, 481, 481, 486, 486, 522, 522, 549, 549, 570, 570, 820, 820, 869, 869, 894, 894, 970, 970]}, "(0, ζ, 0)": {"ζ = 0": [0, 0, 0, 79, 90, 103, 161, 169, 173, 182, 205, 236, 258, 293, 322, 323, 325, 359, 383, 386, 392, 406, 410, 428, 433, 435, 436, 442, 453, 465, 472, 478, 498, 510, 511, 514, 534, 562, 573, 603, 816, 829, 864, 881, 893, 898, 908, 978], "ζ = 1/4*": [40, 50, 65, 78, 91, 105, 159, 170, 176, 192, 216, 230, 235, 279, 315, 336, 337, 361, 382, 384, 396, 399, 403, 423, 424, 433, 439, 441, 452, 464, 473, 478, 489, 506, 516, 519, 544, 548, 568, 617, 822, 830, 865, 883, 890, 903, 906, 972], "ζ = 1/2": [61, 70, 72, 78, 81, 106, 173, 176, 182, 196, 219, 219, 245, 253, 307, 343, 350, 363, 380, 381, 385, 399, 407, 409, 418, 426, 443, 446, 455, 461, 465, 478, 496, 497, 519, 522, 541, 554, 564, 625, 826, 832, 867, 885, 887, 904, 909, 966]}, "(0, 0, ζ)": {"ζ = 0": [0, 0, 0, 79, 90, 103, 158, 161, 182, 184, 214, 233, 258, 293, 319, 323, 325, 359, 383, 386, 392, 406, 419, 427, 428, 435, 442, 443, 465, 472, 478, 481, 483, 498, 514, 519, 534, 561, 564, 584, 816, 825, 874, 878, 881, 908, 932, 972], "ζ = 1/4*": [41, 52, 78, 83, 90, 94, 157, 164, 183, 185, 210, 226, 243, 265, 312, 313, 338, 352, 377, 387, 396, 407, 417, 420, 435, 442, 443, 448, 456, 461, 473, 478, 492, 492, 525, 531, 539, 564, 569, 582, 820, 827, 877, 884, 885, 904, 933, 965], "ζ = 1/2": [72, 72, 75, 75, 89, 89, 174, 174, 180, 180, 218, 218, 242, 242, 300, 300, 344, 344, 384, 384, 403, 403, 404, 404, 442, 442, 456, 456, 460, 460, 465, 465, 492, 492, 540, 540, 554, 554, 577, 577, 826, 826, 885, 885, 894, 894, 947, 947]}}, "density_of_states": {"bin_width_cm-1": 50, "percent_of_modes": [1, 9, 3, 7, 8, 3, 6, 8, 13, 11, 8, 6, 0, 0, 0, 0, 4, 6, 4, 2]}, "mean_frequency_cm-1": 435, "mean_frequency_by_element_cm-1": {"Li": 432, "Cd": 124, "Si": 577, "O": 480}, "debye_temperature_of_the_mean_frequency_K": 835, "widest_gap_cm-1": 191, "branch_groups": [{"branches": 6, "range_cm-1": [0, 130], "kinetic_energy_percent": {"Cd": 81, "O": 13}}, {"branches": 34, "range_cm-1": [156, 625], "kinetic_energy_percent": {"O": 53, "Li": 35}}, {"branches": 2, "range_cm-1": [816, 836], "kinetic_energy_percent": {"O": 94}}, {"branches": 6, "range_cm-1": [864, 988], "kinetic_energy_percent": {"O": 57, "Si": 43}}], "zero_point_energy_meV_per_atom": 80.9, "vibrational_free_energy_meV_per_atom": {"50 K": 81, "100 K": 79, "200 K": 72, "298 K": 58, "600 K": -17, "1000 K": -169}, "vibrational_entropy_J_per_K_mol_atoms": {"50 K": 1.2, "100 K": 4.0, "200 K": 10.4, "298 K": 16.4, "600 K": 30.5, "1000 K": 42.3}, "isochoric_heat_capacity_J_per_K_mol_atoms": {"50 K": 2.4, "100 K": 6.0, "200 K": 13.0, "298 K": 17.3, "600 K": 22.3, "1000 K": 23.9}, "isochoric_specific_heat_at_298_K_J_per_g_K": 0.633, "mean_on_site_force_constant_N_per_m": {"Li": 80, "Cd": 159, "Si": 714, "O": 274}, "rms_displacement_along_one_axis_at_298_K_Å": {"Li": 0.104, "Cd": 0.095, "Si": 0.072, "O": 0.088}, "rms_displacement_along_one_axis_at_0_K_Å": {"Li": 0.079, "Cd": 0.04, "Si": 0.042, "O": 0.056}, "rms_displacement_by_axis_at_298_K_Å": {"Li": {"a": 0.105, "b": 0.102, "c": 0.106}, "Cd": {"a": 0.081, "b": 0.105, "c": 0.098}, "Si": {"a": 0.067, "b": 0.074, "c": 0.074}, "O": {"a": 0.085, "b": 0.09, "c": 0.09}}}, "structure": {"cell": {"a": 6.505, "b": 5.323, "c": 5.043}, "sites": [["Li", "4b", 0.2495, 0.1703, 0], ["Cd", "2a", 0, 0.3226, 0.4962], ["Si", "2a", 0, 0.6871, 0.0071], ["O", "2a", 0, 0.3854, 0.9329], ["O", "2a", 0, 0.7112, 0.3305], ["O", "4b", 0.2024, 0.8272, 0.8831]], "relaxed_in": "r²SCAN", "starting_structure": "a calculated one from the Materials Cloud three-dimensional crystals database, as copied in the data set Massive Atomic Diversity"}, "ground_state": {"method": "r²SCAN", "program": "dft", "energy_above_hull_meV_per_atom": 0, "magnetic_order": "none"}, "notes_on_the_results": {"notes": ["The zone's boundary is listed only where a wave doubles the cell. The softest mode there has 73% of its kinetic energy on Cd and 17% on O, and moves the atoms mostly along c. Cd moves furthest."]}, "run_times": {"this_property": ["r²SCAN single point, 29 runs (16 atoms, 64 k-points): 13 to 24 s each on 4 vCPUs (AMD EPYC), summing to 9.2 min.", "r²SCAN single point, 90 runs (32 atoms, 32 k-points): 9 to 15 s each on 16 vCPUs (AMD EPYC), summing to 17 min.", "r²SCAN DFPT permittivity and Born charges with their ground state (16 atoms, 72 k-points, further k-points of its own for the field's response): 14 s on 16 vCPUs (AMD EPYC).", "phonopy, phonon spectrum and thermal properties from given force constants (16 atoms): 6 s on 4 vCPUs (Intel Xeon).", "phonopy, phonon density of states from given force constants (16 atoms): 3 s on 4 vCPUs (Intel Xeon).", "phonopy, phonon dispersion from given force constants (16 atoms): 1 s on 4 vCPUs (Intel Xeon).", "Together these used 5.3 vCPU-hours."]}}